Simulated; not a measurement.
{"formula": "FeGe(OH)6", "space_group": "P-1", "property": "relaxed structure and ground state", "method": {"name": "PBE", "program": "dft", "in_general": "The crystal is relaxed with density functional theory in a plane-wave PAW code, using PBE, a GGA functional, with spin. DFT starts from a learned potential's guess (PET-MAD or PET-OMat) where that lies near the starting structure, and from the starting structure too where the guess goes far. A few collinear magnetic orders are tried wherever a moment survives, and the relaxation keeps the starting symmetry unless such an order lowers it. All this is at 0 K, for perfectly ordered crystals, without zero-point energy, spin–orbit coupling, a Hubbard U or long-range dispersion forces.", "caveats": ["The real crystal is in P4₂/n, with its H disordered. This is an ordered model of it."]}, "values": {"volume_Å3_per_atom": 7.8, "density_g_per_cm3": 3.51, "formation_energy_eV_per_atom": -1.117, "band_gap_eV": 0.22, "least_direct_gap_eV": 0.22, "magnetic_order": "ferromagnetic", "net_spin_moment_μB_per_formula_unit": 4.0, "largest_atomic_spin_moment_μB": 3.42}, "structure": {"cell": {"a": 7.526, "b": 7.605, "c": 7.63, "alpha": 90.17, "beta": 90.27, "gamma": 90.26}, "sites": [["Fe", "1a", 0, 0, 0], ["Fe", "1e", 0.5, 0.5, 0], ["Fe", "1f", 0.5, 0, 0.5], ["Fe", "1g", 0, 0.5, 0.5], ["Ge", "1b", 0, 0, 0.5], ["Ge", "1c", 0, 0.5, 0], ["Ge", "1d", 0.5, 0, 0], ["Ge", "1h", 0.5, 0.5, 0.5], ["O", "2i", 0.0586, 0.4272, 0.7662], ["O", "2i", 0.0724, 0.0744, 0.7317], ["O", "2i", 0.0845, 0.7355, 0.9405], ["O", "2i", 0.0865, 0.7653, 0.5518], ["O", "2i", 0.2339, 0.0672, 0.4194], ["O", "2i", 0.237, 0.4337, 0.0758], ["O", "2i", 0.2635, 0.0804, 0.0621], ["O", "2i", 0.2656, 0.4228, 0.4285], ["O", "2i", 0.4137, 0.5526, 0.7338], ["O", "2i", 0.4172, 0.9438, 0.7641], ["O", "2i", 0.4296, 0.7675, 0.072], ["O", "2i", 0.4379, 0.7352, 0.4307], ["H", "2i", 0.0647, 0.2955, 0.7589], ["H", "2i", 0.095, 0.7386, 0.8114], ["H", "2i", 0.198, 0.0351, 0.7413], ["H", "2i", 0.2107, 0.7621, 0.5088], ["H", "2i", 0.2388, 0.0596, 0.2889], ["H", "2i", 0.2405, 0.4388, 0.207], ["H", "2i", 0.2599, 0.2122, 0.0582], ["H", "2i", 0.2612, 0.292, 0.4366], ["H", "2i", 0.2898, 0.5085, 0.7357], ["H", "2i", 0.3021, 0.7578, 0.0363], ["H", "2i", 0.4045, 0.8144, 0.7606], ["H", "2i", 0.4349, 0.7384, 0.3004]], "relaxed_in": "PBE", "starting_structure": "one from the Crystallography Open Database (Ross et al., American Mineralogist, 1988), to which we added H by geometry", "before_relaxation": {"space_group": "P1", "cell": {"a": 7.488, "b": 7.594, "c": 7.594, "alpha": 90, "beta": 90, "gamma": 90}, "sites": [["Fe", "1a", 0, 0, 0], ["Fe", "1a", 0, 0.5, 0.5], ["Fe", "1a", 0.5, 0, 0.5], ["Fe", "1a", 0.5, 0.5, 0], ["Ge", "1a", 0, 0, 0.5], ["Ge", "1a", 0, 0.5, 0], ["Ge", "1a", 0.5, 0, 0], ["Ge", "1a", 0.5, 0.5, 0.5], ["O", "1a", 0.065, 0.073, 0.268], ["O", "1a", 0.065, 0.427, 0.232], ["O", "1a", 0.083, 0.733, 0.057], ["O", "1a", 0.083, 0.767, 0.443], ["O", "1a", 0.233, 0.063, 0.579], ["O", "1a", 0.233, 0.437, 0.921], ["O", "1a", 0.267, 0.079, 0.937], ["O", "1a", 0.267, 0.421, 0.563], ["O", "1a", 0.417, 0.557, 0.267], ["O", "1a", 0.417, 0.943, 0.233], ["O", "1a", 0.435, 0.732, 0.573], ["O", "1a", 0.435, 0.768, 0.927], ["O", "1a", 0.565, 0.232, 0.073], ["O", "1a", 0.565, 0.268, 0.427], ["O", "1a", 0.583, 0.057, 0.767], ["O", "1a", 0.583, 0.443, 0.733], ["O", "1a", 0.733, 0.579, 0.437], ["O", "1a", 0.733, 0.921, 0.063], ["O", "1a", 0.767, 0.563, 0.079], ["O", "1a", 0.767, 0.937, 0.421], ["O", "1a", 0.917, 0.233, 0.557], ["O", "1a", 0.917, 0.267, 0.943], ["O", "1a", 0.935, 0.573, 0.768], ["O", "1a", 0.935, 0.927, 0.732], ["H", "1a", 0.0227, 0.1965, 0.2717], ["H", "1a", 0.098, 0.7688, 0.3135], ["H", "1a", 0.1963, 0.4359, 0.2196], ["H", "1a", 0.2124, 0.7271, 0.0308], ["H", "1a", 0.216, 0.0491, 0.7075], ["H", "1a", 0.2178, 0.462, 0.7939], ["H", "1a", 0.2824, 0.2997, 0.5176], ["H", "1a", 0.2879, 0.2068, 0.9522], ["H", "1a", 0.2896, 0.9767, 0.2244], ["H", "1a", 0.303, 0.7289, 0.5668], ["H", "1a", 0.4159, 0.6869, 0.2785], ["H", "1a", 0.4747, 0.7769, 0.803], ["H", "1a", 0.5237, 0.2194, 0.1962], ["H", "1a", 0.5886, 0.3134, 0.7201], ["H", "1a", 0.6963, 0.2832, 0.4233], ["H", "1a", 0.7091, 0.021, 0.7825], ["H", "1a", 0.7216, 0.7069, 0.4594], ["H", "1a", 0.726, 0.7974, 0.0222], ["H", "1a", 0.7762, 0.9521, 0.2918], ["H", "1a", 0.7836, 0.5463, 0.2072], ["H", "1a", 0.7914, 0.2798, 0.9815], ["H", "1a", 0.8034, 0.5682, 0.7798], ["H", "1a", 0.9015, 0.2142, 0.6851], ["H", "1a", 0.9726, 0.8023, 0.7243]]}}, "notes_on_the_results": {"notes": ["Relaxed FeGe(OH)₆: space group P-1, 56 atoms in the primitive cell, 7.80 Å³ per atom, 3.51 g/cm³", "The crystal began in space group P1 with 56 atoms in the primitive cell, and ended within 0.03 Å of this higher symmetry.", "Neighbours: Fe1, Fe2, Fe3 and Fe4 have 6 O at 2.12 to 2.20 Å [FeO₆ octahedron, angles 84 to 96°]. Ge1, Ge2, Ge3 and Ge4 have 6 O at 1.92 to 1.95 Å [GeO₆ octahedron]. O1, O2, O3, O4, O5, O6, O7, O8, O9, O10, O11 and O12 have 1 H at 0.99 to 1.00 Å, 1 Ge at 1.92 to 1.95 Å and 1 Fe at 2.12 to 2.20 Å (Ge–O–Fe 134 to 139°). H1, H5, H6, H7 and H8 have 1 O at 1.00 Å, and face 1 O at 1.69 to 1.75 Å (O–H···O 171 to 176°). H2, H3, H4, H9, H10 and H12 have 1 O at 0.99 to 1.00 Å, and face 1 O at 1.76 to 1.99 Å (O–H···O 172 to 175°). H11 has 1 O at 0.99 Å, and faces 1 O at 2.00 Å (O–H···O 171°). The shortest Fe–Ge distance is 3.76 Å.", "DFT ends in this structure both from the starting structure and from a learned potential's guess.", "Formation energy: −1.117 eV per atom, from ferromagnetic bcc Fe (space group Im-3m), Ge (space group Fd-3m), O₂ molecules and H₂ molecules.", "Magnetism: ferromagnetic, with a net moment of 4.00 μB per formula unit (μ₀M = 0.427 T). The moments within atomic spheres, whose radii are about 0.4 of each atom's shortest bond and so grow with it, are Fe4 3.42, Fe1 3.37, Fe2 3.40, Fe3 3.41 μB.", "This is the lowest state found from 34 collinear starts. On the structure relaxed from parallel spins, rougher runs with fewer k-points give the states these energies in meV per Fe, by the share of pairs that are opposed: parallel, 0; none of Fe3–Fe4 at 5.34 Å, all of Fe1–Fe2 at 5.34 Å and none of Fe2–Fe4 at 5.35 Å, +1.3; half of Fe3–Fe4 at 5.34 Å, half of Fe1–Fe2 at 5.34 Å and none of Fe2–Fe4 at 5.35 Å, +1.3; all of Fe3–Fe4 at 5.34 Å, all of Fe1–Fe2 at 5.34 Å and none of Fe2–Fe4 at 5.35 Å, +2.2. With each relaxed and with the full k-points, the best other state lies 1.1 meV per Fe higher. The list leaves out further states, from +1.5 up.", "Band gap (PBE): 0.22 eV, direct, at Γ. Both edges belong to the minority spin."]}, "run_times": {"this_calculation": ["The learned potential PET-OMat, first guess at the structure, which DFT may not use (56 atoms): 25 s on 4 vCPUs (AMD EPYC).", "PBE single point, 46 runs: from 11 s (56 atoms, 36 k-points, spin-polarised, light settings) to 4.5 min (112 atoms, 48 k-points, spin-polarised) on 16 vCPUs, summing to 38 min.", "PBE relaxation, 6 runs (spin-polarised): from 43 s (56 atoms, 96 k-points, 2 steps) to 4.3 min (56 atoms, 48 k-points, 7 steps) on 16 vCPUs, summing to 13 min.", "PBE single point with band energies, 2 runs (56 atoms, 96 k-points, spin-polarised): 45 s (bands at 7 k-points) and 1.8 min (bands at 174 k-points) on 16 vCPUs (AMD EPYC).", "Together these used 14 vCPU-hours."]}}